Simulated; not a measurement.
{"formula": "Ni2Mn3W(PO4)6", "space_group": "P1", "property": "orbital make-up of the electronic states", "method": {"name": "r²SCAN+U (U = 2.4 eV on Ni, 1.7 eV on Mn and 3 eV on W), with Löwdin's projections of the states", "program": "our DFT code", "known_error": "In our tests on eleven compounds of Cr to Ni, VASP's U, which acts on other orbitals than our DFT code's, gave the d states 1 to 9 points more of the valence edge, in one made the lowest empty state another band's, and moved the d states' centre up by up to 0.4 eV and the anion's p down by up to 0.6 in the five where those were compared, while another choice of orbitals often changes a share by 10 to 60% of itself."}, "notes": ["Our DFT code projects the states on free atoms' orbitals, made orthogonal by Löwdin's method, and our own script averages over energy, so counts and shares are approximate.", "A shell's centre is the mean energy of the middle 80% of its filled states, over all its element's atoms, and its marks are the means around their 10% and 90% points. Its count includes its share of the bonds, so a formally empty shell has one too.", "What a shell has below the lowest energy that is counted, as in the 2s bands of N, O and F, is left out, so its count can be short.", "Energies are from the valence-band top, and states are counted down to −12 eV. A shell may have gaps between its marks, so its centre is a mean and needn't be a level. Weight in a distant band can pull a mark far out, and the centre too.", "The U lowers the filled states of the shell that it acts on and raises the empty ones, so these figures depend on its size.", "The shares of the highest filled and the lowest empty state are means over any states that are degenerate with them. Those within 0.3 eV can differ, since a flatter band nearby can outweigh that state.", "The rest of the states lies in shells that aren't named, such as most elements' outer s, or in no orbital, as between the atoms. Most metals' empty p shells aren't projected on, so their neighbours' counts and shares take in part of that weight.", "These states are calculated without spin–orbit coupling, which would split W 5d.", "The remaining notes are on the crystal's structure and ground state.", "In our tests on oxides, the gap in r²SCAN with a U missed measured ones by 0.5 eV on average, and was about as often too wide as too narrow.", "r²SCAN+U can choose the wrong magnetic order, or give one to a crystal that really has none.", "With a U, an order of the d orbitals can distort a crystal far more than it really does."], "caution": "The crystal's structure or ground state is in some doubt; see the notes after the results.", "values": {"filled_shells": {"Ni 3d": {"electrons_per_atom": 8.2, "centre_eV": -4.66, "lower_mark_eV": -7.2, "upper_mark_eV": -2.9}, "Mn 3d": {"electrons_per_atom": 4.9, "centre_eV": -3.63, "lower_mark_eV": -7.1, "upper_mark_eV": -0.7}, "W 5d": {"electrons_per_atom": 3.0, "centre_eV": -7.42, "lower_mark_eV": -11.0, "upper_mark_eV": -3.5}, "P 3p": {"electrons_per_atom": 1.0, "centre_eV": -6.75, "lower_mark_eV": -9.2, "upper_mark_eV": -3.6}, "O 2p": {"electrons_per_atom": 5.0, "centre_eV": -4.73, "lower_mark_eV": -8.6, "upper_mark_eV": -2.1}}, "shares_within_0.3_eV_of_the_valence_band_top_percent": {"Mn 3d": 62, "O 2p": 29, "P 3p": 2, "W 5d": 1, "the rest": 6}, "shares_within_0.3_eV_of_the_conduction_band_bottom_percent": {"Mn 3d": 58, "O 2p": 28, "W 5d": 2, "P 3p": 2, "Ni 3d": 1, "the rest": 10}, "shares_of_the_highest_filled_state_percent": {"Mn 3d": 62, "O 2p": 30, "P 3p": 2, "the rest": 5}, "shares_of_the_lowest_empty_state_percent": {"Mn 3d": 60, "O 2p": 24, "Ni 3d": 3, "P 3p": 2, "W 5d": 1, "the rest": 11}, "other_spins_edge_below_the_valence_band_top_eV": 1.69, "other_spins_edge_above_the_conduction_band_bottom_eV": 0.83, "top_and_bottom_have_opposite_spins": false}, "structure": {"cell": {"a": 8.397, "b": 8.408, "c": 8.567, "alpha": 61.15, "beta": 61.31, "gamma": 61.51}, "sites": [["Ni", "1a", 0, 0, 0], ["Ni", "1a", 0.4965, 0.509, 0.5091], ["Mn", "1a", 0.1368, 0.1466, 0.1424], ["Mn", "1a", 0.6486, 0.644, 0.6436], ["Mn", "1a", 0.856, 0.8568, 0.855], ["W", "1a", 0.3558, 0.3542, 0.3562], ["P", "1a", 0.0473, 0.7578, 0.4511], ["P", "1a", 0.2498, 0.5464, 0.9512], ["P", "1a", 0.4508, 0.0374, 0.7523], ["P", "1a", 0.5387, 0.9504, 0.2456], ["P", "1a", 0.7571, 0.45, 0.0489], ["P", "1a", 0.9405, 0.2531, 0.5522], ["O", "1a", 0.0372, 0.8039, 0.6034], ["O", "1a", 0.0622, 0.9138, 0.2549], ["O", "1a", 0.1004, 0.7379, 0.9608], ["O", "1a", 0.1098, 0.338, 0.4751], ["O", "1a", 0.182, 0.3885, 0.9949], ["O", "1a", 0.2527, 0.5908, 0.4162], ["O", "1a", 0.2544, 0.0469, 0.9015], ["O", "1a", 0.3335, 0.4756, 0.1157], ["O", "1a", 0.3818, 0.0074, 0.1718], ["O", "1a", 0.4101, 0.5624, 0.759], ["O", "1a", 0.416, 0.2446, 0.5879], ["O", "1a", 0.4672, 0.1128, 0.3355], ["O", "1a", 0.5088, 0.8859, 0.6691], ["O", "1a", 0.5478, 0.7577, 0.4025], ["O", "1a", 0.5925, 0.4102, 0.2522], ["O", "1a", 0.6022, 0.028, 0.8029], ["O", "1a", 0.6842, 0.494, 0.8991], ["O", "1a", 0.7315, 0.9631, 0.1015], ["O", "1a", 0.7479, 0.4209, 0.5681], ["O", "1a", 0.8063, 0.6024, 0.0408], ["O", "1a", 0.8929, 0.6837, 0.4951], ["O", "1a", 0.9161, 0.2512, 0.0632], ["O", "1a", 0.9515, 0.1075, 0.7426], ["O", "1a", 0.9732, 0.188, 0.4025]], "relaxed_in": "r²SCAN+U (U = 2.4 eV on Ni, 1.7 eV on Mn and 3 eV on W)", "starting_structure": "a calculated one from the Materials Project"}, "ground_state": {"method": "r²SCAN+U", "program": "our DFT code", "energy_above_hull_meV_per_atom": 73, "magnetic_order": "ferrimagnetic", "kind_of_order_is_decided_in_this_method": false}, "notes_on_the_results": {"notes": ["The remaining notes are on the crystal's structure and ground state.", "The crystal's relaxation began in space group R3 with 36 atoms in the primitive cell, and didn't keep that symmetry.", "The magnetic order is undecided, since the lowest states are too close to rank with confidence.", "The electrons with a U may settle in several states, and this is the lowest that a search found in this cell.", "The ground state's band edges weren't searched for again with spin–orbit coupling, so its gap with that may be too wide."]}, "run_times": {"this_property": ["Our DFT code, r²SCAN+U single point with density of states (36 atoms, 100 k-points, 8×8×8 k-mesh for the density of states, spin-polarised): 12 min on 16 vCPUs (AMD EPYC)."]}}